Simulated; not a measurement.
{"formula": "Na2CdSi2O6", "space_group": "Pmn2_1", "property": "spin–orbit splittings at the band edges", "method": {"name": "r²SCAN with spin–orbit coupling", "program": "dft", "known_error": "In our tests on 11 semiconductors with no atom heavier than tellurium, r²SCAN's split-off energies were typically 5% under the measured ones (in Carrier and Wei, arXiv:cond-mat/0403409), while its gaps are usually too narrow, and its spin splittings have had only one test against measurement (Sakano et al., arXiv:1205.3005)."}, "notes": ["The bands, and so the gap, were made self-consistent with spin–orbit coupling, with no atom moved.", "Coordinates of k are in the reciprocal axes of the conventional cell.", "The remaining notes are on the crystal's structure and ground state.", "The gap in r²SCAN is typically 20 to 30% too narrow, by our tests."], "structure": {"cell": {"a": 10.415, "b": 7.453, "c": 10.492}, "sites": [["Na", "2a", 0, 0.0078, 0], ["Na", "2a", 0, 0.2244, 0.2345], ["Na", "4b", 0.2251, 0.7849, 0.9945], ["Na", "4b", 0.2414, 0.7283, 0.5176], ["Cd", "2a", 0, 0.2339, 0.764], ["Cd", "2a", 0, 0.4831, 0.5108], ["Cd", "2a", 0, 0.7498, 0.7601], ["Si", "2a", 0, -0.0003, 0.4746], ["Si", "2a", 0, 0.5002, 0.0406], ["Si", "4b", 0.2232, 0.5308, 0.2517], ["Si", "4b", 0.2231, 0.9683, 0.2643], ["O", "2a", 0, 0.1771, 0.564], ["O", "2a", 0, 0.3213, 0.9558], ["O", "2a", 0, 0.6931, 0.9757], ["O", "2a", 0, 0.8036, 0.5385], ["O", "4b", 0.1253, 0.0266, 0.3817], ["O", "4b", 0.1241, 0.4743, 0.1366], ["O", "4b", 0.1359, 0.5229, 0.6992], ["O", "4b", 0.1359, 0.9777, 0.8138], ["O", "4b", 0.1722, 0.0462, 0.1332], ["O", "4b", 0.1759, 0.4497, 0.3856], ["O", "4b", 0.2202, 0.7487, 0.2624]], "relaxed_in": "r²SCAN", "starting_structure": "a calculated one from the Materials Project"}, "values": {"r²SCAN_gap_without_the_coupling_eV": 3.7, "r²SCAN_gap_with_the_coupling_eV": 3.7, "valence_top_at": "zone-boundary point k = (0, 0.5, 0)", "conduction_bottom_at": "Γ", "valence_spin_splitting_meV": 0, "valence_spin_splitting_coefficient_α_eV_Å": "under 0.05", "conduction_spin_splitting_meV": 0, "conduction_spin_splitting_coefficient_α_eV_Å": "under 0.05"}, "ground_state": {"method": "r²SCAN", "program": "dft", "energy_above_hull_meV_per_atom": 9, "magnetic_order": "none"}, "notes_on_the_results": {"notes": ["Without the coupling, neither edge is a threefold level that lies clear of the other bands, so no split-off energy is given.", "Spins at the valence edge: the band's two branches lie within 1 meV of each other. Near the zone-boundary point k = (0, 0.5, 0) they have no splitting that is linear in k, or one with a coefficient under 0.05 eV Å.", "Spins at the conduction edge: the band's two branches lie within 1 meV of each other. Near Γ they have no splitting that is linear in k, or one with a coefficient under 0.05 eV Å."]}, "run_times": {"this_property": ["r²SCAN+SOC single point with band energies (66 atoms, 3×3×3 k-mesh, with a search for the band edges over many further k-points): 17 min on 16 vCPUs (Intel Xeon)."]}}